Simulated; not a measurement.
{"formula": "Ba5Sb4", "space_group": "Cmce", "property": "doping limits", "method": {"name": "r²SCAN+rVV10 supercells of the charged native defects, at one k-point, corrected for their size, and set against HSE06's band edges", "program": "VASP 6.6.1, with our DFT code for the band edges and the permittivity, and pydefect 0.10.1 for the correction", "known_error": "Where two crystals' limits differed by 0.75 eV or more, the one with the lower value had reached the higher measured carrier density in 26 of 26 p-type pairs, mostly against three oxides, and 36 of 47 n-type ones, and in wide gaps the limits can be too hopeful by 0.7 eV or more."}, "notes": ["The limits are from vacancies of Ba and Sb; the vacancy of a whole Sb₂ group; interstitial Ba and Sb; the antisites Ba on Sb and Sb on Ba. Net charges are in brackets, with any spin. The elements' usual charges are no guide here, so each is taken with its electrons paired at growing charges of both signs, up to one that is too great for it, and beyond 4 only as far as its ions' full charges lead. One that involves only Ba keeps its usual charge, though. Unpaired electrons are tried where one of those states has a level for them. A listed state needn't be the defect's stable one anywhere in the gap, and at a high charge may include carriers that the host traps beside it. A defect that rebuilds its bonds in a way that wasn't calculated may cost less, which would make a limit too hopeful. No group was calculated as an interstitial. The supercell has 54 atoms, and its images lie 12.8 Å apart. There, at one mean-value k-point, away from Γ, VASP relaxed 97 defect structures with PBEsol, and then, with r²SCAN+rVV10, each defect's best at each charge that it held. A relaxation stops, often at its first step in the second functional, once it is predicted to gain under 4 meV more in the first or 8 meV in the second, and that gain is counted. One that runs out of steps may have up to 50 meV left. The size correction (after Kumagai and Oba) uses a static permittivity of 18 to 20 by axis.", "A limit is the Fermi level at which the first of these native defects costs nothing, and says nothing of whether a dopant dissolves or is shallow."], "caution": "The crystal's structure or ground state is in some doubt; see the notes after the results.", "values": {"host_band_gap_eV": 0.73, "p_type_limit_above_valence_band_eV": -0.65, "n_type_limit_below_conduction_band_eV": -0.22, "growth_for_these_limits": "the best for each doping", "are_only_lower_bounds": true}, "structure": {"cell": {"a": 17.788, "b": 9.055, "c": 9.102}, "sites": [["Ba", "4a", 0, 0, 0], ["Ba", "16g", 0.1462, 0.1697, 0.3342], ["Sb", "8d", 0.1987, 0, 0], ["Sb", "8f", 0, 0.1129, 0.6127]], "relaxed_in": "r²SCAN+rVV10", "starting_structure": "a measured one from the Crystallography Open Database"}, "ground_state": {"method": "r²SCAN+rVV10", "program": "our DFT code", "energy_above_hull_meV_per_atom": 0, "magnetic_order": "none"}, "notes_on_the_results": {"notes": ["Aligned by the mean electrostatic potential, HSE06's valence-band top lies 0.17 eV below r²SCAN+rVV10's, and its conduction-band bottom 0.14 eV above r²SCAN+rVV10's, whose gap is 0.42 eV with the supercell's settings. These values leave out spin–orbit coupling, which narrows the ground state's gap by 0.02 eV. The chemical potentials are bounded by the crystal's competing phases, calculated in our DFT code with r²SCAN+rVV10 at 0 K. Any lower form of its own formula is ignored.", "p-type limit: −0.65 eV, counted from the valence-band top into the gap, and so inside the band. Only with the Fermi level there would the Sb vacancy (3+) cost nothing. This is in the growth that favours p-type doping most, with chemical potentials, counted from the elements at 0 K, of −2.06 eV for Ba and −0.38 eV for Sb, in equilibrium with solid Ba₁₁Sb₁₀ from the Materials Project.", "In that growth, with the Fermi level at the valence-band top, the formation energies, in the order in which the donors would pin it, are 1.95 eV for the Sb vacancy (3+), 0.78 eV for interstitial Sb (+), 0.90 eV for Sb on Ba (+), 4.81 eV for Ba on Sb (5+), 4.32 eV for Ba on Sb (4+, spin 1/2), 3.45 eV for Ba on Sb (3+), 2.36 eV for interstitial Ba (2+), 1.48 eV for the Sb vacancy (+), 4.49 eV for the Sb₂ vacancy (3+, spin 1/2), 4.27 eV for the Sb₂ vacancy (2+), 4.23 eV for Ba on Sb (+) and 4.25 eV for the Sb₂ vacancy (+, spin 1/2). Where a defect costs more at a greater charge, by these energies it never takes that charge with the Fermi level in the gap. Around the Sb vacancy (3+), its 7 nearest Ba (at first 3.48 to 3.54 Å away) move by 0.1 to 0.3 Å outwards.", "n-type limit: −0.22 eV, counted from the conduction-band bottom into the gap, and so inside the band. Only with the Fermi level there would the Ba vacancy (2−) and the Sb vacancy (3−) cost nothing. By HSE06's edges that is too near the edge to tell whether n-type doping is hindered. This is in the growth that favours n-type doping most, with chemical potentials, counted from the elements at 0 K, of −1.65 eV for Ba and −0.90 eV for Sb.", "In that growth, with the Fermi level at the conduction-band bottom, the formation energies, in the order in which the acceptors would pin it, are 0.45 eV for the Ba vacancy (2−), 0.67 eV for the Sb vacancy (3−), 1.17 eV for Sb on Ba (5−), 0.72 eV for the Ba vacancy (3−, spin 1/2), 0.90 eV for interstitial Sb (3−), 1.05 eV for Sb on Ba (3−), 0.76 eV for the Sb vacancy (2−, spin 1/2), 1.36 eV for Sb on Ba (2−, spin 1/2), 2.87 eV for Ba on Sb (4−, spin 1/2), 3.03 eV for Ba on Sb (3−), 1.20 eV for interstitial Sb (−), 1.51 eV for Sb on Ba (−), 3.26 eV for the Sb₂ vacancy (2−), 1.77 eV for the Sb vacancy (−) and 3.58 eV for Ba on Sb (−). Where a defect costs more at a greater charge, by these energies it never takes that charge with the Fermi level in the gap. Around the Ba vacancy (2−), its 6 nearest Sb (at first 3.54 to 3.67 Å away) move about 0.1 Å outwards, and its 8 nearest Ba (at first 4.24 to 4.29 Å away) move about 0.2 Å inwards.", "The Sb₂ vacancy (4+), the Sb₂ vacancy (6+), the Sb₂ vacancy (5+), interstitial Sb (3+), interstitial Sb (2+), Sb on Ba (3+), Sb on Ba (2+) and the Sb₂ vacancy (4−) are left out, since each doesn't hold that charge here, and takes electrons from the valence band or from distant atoms. Whether a defect holds a charge was tested only in PBEsol or r²SCAN, so a state that is left out might be held with the Fermi level between r²SCAN's band edge and HSE06's. The p-type limit lies beyond r²SCAN's own band edge, so such a state could pin the Fermi level sooner. A hole or an electron in a wide orbital that is made of a band's own states is taken to move with that band's edge from r²SCAN to HSE06. The formation energies above include that change, which is 0.14 eV for the Ba vacancy (3−, spin 1/2).", "A self-trapped electron in the perfect crystal, which isn't counted here, costs nothing with the Fermi level at least 0.19 eV below the conduction-band bottom, so by this method it pins the Fermi level there first.", "The remaining notes are on the crystal's structure and ground state.", "In r²SCAN+rVV10, a gap as narrow as this crystal's is often half the real one, or less."]}, "run_times": {"this_property": ["Our DFT code, r²SCAN single point, 2 runs (18 atoms): 23 s (3×3×3 k-mesh) and 34 s (72 k-points) on 4 vCPUs (Intel Xeon).", "Our DFT code, r²SCAN single point with band energies, 2 runs (18 atoms, 36 k-points): 17 s (bands at 52 k-points) and 17 s (bands at 46 k-points) on 16 vCPUs (AMD EPYC).", "Our DFT code, r²SCAN single point with band energies, 2 runs (18 atoms, 36 k-points): 26 s (bands at 7 k-points) and 2.1 min (bands at 33 k-points) on 4 vCPUs (Intel Xeon).", "Our DFT code, HSE06 single point with band energies (18 atoms, 3×3×3 k-mesh, bands at 5 k-points): 6.2 min on 32 vCPUs (AMD EPYC).", "Our DFT code, r²SCAN single point with band energies (18 atoms, 36 k-points, bands at 4 k-points): 33 s on 4 vCPUs (AMD EPYC).", "Our DFT code, r²SCAN DFPT Γ-point phonons, permittivity and Born charges with their ground state (18 atoms, 36 k-points, further k-points of its own for the field's response): 2.6 min on 16 vCPUs (AMD EPYC).", "pydefect, finite-size charge corrections, 128 runs: 2 to 3 s each on 4 vCPUs, summing to 4.7 min.", "Its runs, timed or not, include those on the perfect crystal, and any on an element, but not those behind its hull of competing phases."]}}